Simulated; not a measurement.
{"formula": "Be", "space_group": "P6_3/mmc", "property": "the optical frequencies, with the atoms that move in each", "method": {"name": "lattice dynamics at Γ, starting from the crystal as relaxed in RPBE", "program": "our DFT code", "run_in": "RPBE", "as_run": ["Our DFT code calculated the vibrations at Γ by perturbation theory in RPBE, for the relaxed crystal."], "in_general": "The harmonic frequencies at the zone centre of the primitive cell are calculated in the ground state's own method and magnetic order, for a metal or an insulator. They leave out the longitudinal shift, anharmonicity and the rest of the zone, so they can't show that a crystal is stable. Against 15 or more crystals' measurements, r²SCAN's and HSE06's highest frequency was typically 2 or 3% off, more if soft. Our DFT code gives the force constants, or VASP the forces on displaced atoms, from which our own scripts take them. The scripts impose the crystal's symmetry and the acoustic sum rule, and find the modes."}, "notes": ["Our DFT code calculated the vibrations at Γ by perturbation theory in RPBE, for the relaxed crystal."], "structure": {"cell": {"a": 2.282, "c": 3.597}, "sites": [["Be", "2c", "1/3", "2/3", 0.25]], "relaxed_in": "RPBE", "starting_structure": "a measured one from the Crystallography Open Database"}, "values": {"lowest_optical_vibration_at_Γ_in_cm⁻¹": 458, "highest_vibration_at_Γ_without_the_longitudinal_shift_in_cm⁻¹": 678}, "notes_on_the_results": {"notes": ["Optical vibrations at Γ in cm⁻¹: 458 (×2), 678.", "The root mean square of all the frequencies at Γ, with the three acoustic ones as zero, is 383 cm⁻¹."]}, "run_times": {"this_calculation": ["Our DFT code, RPBE DFPT Γ-point phonons with their ground state (2 atoms, 15,138 k-points): 5 s on 16 vCPUs (AMD EPYC)."]}}